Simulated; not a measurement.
{"series": "P on O's site in BeO, at each charge, as a scatterer of heat", "what_changes": "the charge", "about": "These values are gathered from the members' own records, and the series may have further members that aren't given here. A pair of members is compared in the methods that have both. The methods disagree on it if two put it in opposite orders, each by more than any stated margin, and it's otherwise too close to tell if one is within that margin. Signs are counted likewise. A percentage is null where the mean size is within the margin. Agreement between methods doesn't show that they're right.", "quantities": [{"quantity": "the thermal resistivity that 1e20 defects per cm³ add at 300 K, in m K/kW", "methods_and_checks": ["Each value is from VASP's force constants in that method, our T-matrix for one defect, and phono3py's Boltzmann equation, with our own sum over the three lowest branches. HSE06 and PBEsol take part of their force constants from r²SCAN, so the three aren't independent. Scattering by free carriers is left out, and for dopants that give them the measured added resistivity is typically four times r²SCAN's. For other impurities r²SCAN's is typically off by a factor of 1.6, either way. Both missed our pass mark of 1.5. Defects nearly always lower the conductivity, so the tally of signs says little here."], "members": [{"member": "a charge of 0", "r²SCAN": 5.34}, {"member": "a charge of −1", "r²SCAN": 3.02, "HSE06": 2.94, "PBEsol": 2.99}]}, {"quantity": "the fall in the conductivity, as a mean over directions, at 300 K with 1e20 defects per cm³, in per cent", "methods_and_checks": ["Each value is from VASP's force constants in that method, our T-matrix for one defect, and phono3py's Boltzmann equation, with our own sum over the three lowest branches. HSE06 and PBEsol take part of their force constants from r²SCAN, so the three aren't independent. Scattering by free carriers is left out, and for dopants that give them the measured added resistivity is typically four times r²SCAN's. For other impurities r²SCAN's is typically off by a factor of 1.6, either way. Both missed our pass mark of 1.5. Defects nearly always lower the conductivity, so the tally of signs says little here."], "members": [{"member": "a charge of 0", "r²SCAN": 65.0}, {"member": "a charge of −1", "r²SCAN": 51.3, "HSE06": 52.6, "PBEsol": 52.3}]}, {"quantity": "the guest's mean stiffness against being moved alone, as a change in per cent from that of the atom that it replaces", "methods_and_checks": ["Each value is from VASP's force constants in that method, our T-matrix for one defect, and phono3py's Boltzmann equation, with our own sum over the three lowest branches. HSE06 and PBEsol take part of their force constants from r²SCAN, so the three aren't independent. Scattering by free carriers is left out, and for dopants that give them the measured added resistivity is typically four times r²SCAN's. For other impurities r²SCAN's is typically off by a factor of 1.6, either way. Both missed our pass mark of 1.5."], "members": [{"member": "a charge of 0", "r²SCAN": 10.0}, {"member": "a charge of −1", "r²SCAN": 44.0, "HSE06": 40.0, "PBEsol": 38.0}]}]}